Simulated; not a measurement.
{"formula": "NaAsS2", "space_group": "P2_1/c", "property": "an insulator's gap by self-consistent GW, the same whatever the starting functional", "method": {"name": "QSGW, starting from the crystal as relaxed in r²SCAN", "program": "VASP 6.6.1; our DFT code", "as_run": ["QSGW, by VASP on top of our DFT code's G₀W₀, on the structure that r²SCAN relaxed in our DFT code, without spin–orbit coupling or phonons. Starting from HSE06, the levels and orbitals are iterated in both G and the screening."], "by_quantity": ["band gap, least direct gap: QSGW"], "in_general": "Quasiparticle self-consistent GW iterates the levels and orbitals until they reproduce themselves, so it doesn't depend on the starting functional. Its screening lacks the attraction between electrons and holes and is too weak, so its gaps were 0.55 eV wider than measured ones on average over 154 crystals (Großmann and colleagues, 2025). Spin–orbit coupling and phonons, which both narrow gaps, are left out. Our DFT code calculates the first step and VASP the further cycles. Our own scripts extrapolate the first step in plane waves and k-points, add the cycles' change, corrected for their coarse mesh, and interpolate onto denser bands."}, "notes": ["QSGW, by VASP on top of our DFT code's G₀W₀, on the structure that r²SCAN relaxed in our DFT code, without spin–orbit coupling or phonons. Starting from HSE06, the levels and orbitals are iterated in both G and the screening."], "values": {"band_gap_by_QSGW_in_eV": 3.03, "least_direct_gap_by_QSGW_in_eV": 3.03}, "structure": {"cell": {"a": 5.855, "b": 11.526, "c": 5.608, "beta": 90.65}, "sites": [["Na", "4e", -0.0013, 0.1248, 0.2631], ["As", "4e", 0.4423, 0.1444, 0.7499], ["S", "4e", 0.0725, 0.1258, 0.7644], ["S", "4e", 0.4942, 0.6606, 0.1605]], "relaxed_in": "r²SCAN", "starting_structure": "a measured one from the Crystallography Open Database"}, "notes_on_the_results": {"notes": ["Band gap by QSGW: 3.03 eV, direct, at the zone-boundary point k = (0.5, 0, 0). Here k is in the reciprocal axes of the conventional cell.", "Between the two edge states HSE06 gives a gap of 2.02 eV, one step of GW from it gives 2.74 and QSGW gives 3.03."], "on_the_method": {"caveats": ["The numerical error is about ±0.17 eV, its largest part from interpolating between the mesh's k-points."], "uncertainty_of_the_calculation": {"band gap": "0.17 eV"}}}, "run_times": {"this_calculation": ["Our DFT code, G₀W₀@HSE06 quasiparticle energies with their ground state, 2 runs (16 atoms, 931 bands, 100 eV screening cutoff): 42 s (8 k-points) and 91 s (18 k-points) on 16 vCPUs (Intel Xeon).", "Our DFT code, G₀W₀@r²SCAN quasiparticle energies with their ground state, 3 runs (16 atoms, 2 k-points): from 21 s (931 bands, 100 eV screening cutoff) to 64 s (1,893 bands, 165 eV screening cutoff) on 4 vCPUs (Intel Xeon), summing to 1.9 min.", "Our DFT code, G₀W₀@r²SCAN quasiparticle energies with their ground state (16 atoms, 2 k-points, 3,675 bands, 260 eV screening cutoff): 72 s on 16 vCPUs (Intel Xeon).", "Our DFT code, r²SCAN single point with band energies, 2 runs (16 atoms, 24 k-points): 12 s (bands at 10 k-points) and 18 s (bands at 1 k-point) on 4 vCPUs (Intel Xeon)."]}}